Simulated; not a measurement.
{"formula": "Ba2YAg5S6", "space_group": "C2/m", "property": "vacancy", "of": {"defect": "Y vacancy", "charge": 0}, "method": {"name": "r²SCAN supercell, relaxed in a fixed cell", "program": "dft", "known_error": "In 25 pure metals the vacancy's energy was 0.3 eV from the measured one on average and up to 1.1 eV off, and five vacancies other than O's in compounds with a gap were 0.2 to 1.1 eV too low; no alloy or metallic compound was checked, and of magnetic compounds only two oxides, whose O vacancies were 0.3 and 0.9 eV too high."}, "notes": ["It is in a supercell of 70 atoms that repeats every 11.2 Å.", "In the compound the chemical potential of Y is at most its element's, and wherever it is lower, the vacancy costs less by as much.", "This functional tends to spread holes that may really be localised, with a distortion and a deep level, and no starting structure was made to localise a single one.", "Only the neutral defect was calculated, though in a crystal with a gap a charged one may cost less.", "The remaining notes are on the crystal's structure and ground state.", "r²SCAN puts Cu's and Ag's filled d levels too high, so such a compound's gap is typically 0.6 to 1.1 eV too narrow, and can close."], "caution": "Some of these results are doubtful; see the notes after them.", "structure": {"cell": {"a": 13.948, "b": 4.183, "c": 11.218, "beta": 95.14}, "sites": [["Ag", "2a", 0, 0, 0], ["Ag", "4i", 0.0185, 0, 0.2522], ["Ag", "4i", 0.3557, 0, 0.0419], ["Ba", "4i", 0.2537, 0, 0.7036], ["Y", "2d", 0, 0.5, 0.5], ["S", "4i", 0.1253, 0, 0.4527], ["S", "4i", 0.1586, 0, 0.1007], ["S", "4i", 0.4126, 0, 0.2673]], "relaxed_in": "r²SCAN", "starting_structure": "a calculated one from the Materials Project"}, "values": {"formation_energy_with_its_atom_put_in_its_element_eV": 8.08, "the_same_with_no_atom_moved_eV": 9.29, "element_as": "hcp Y (space group P6_3/mmc, ferromagnetic in r²SCAN, unlike the real metal; the moments lower that metal by about 40 meV per Y atom)", "change_of_net_moment_muB": null}, "ground_state": {"method": "r²SCAN", "program": "dft", "energy_above_hull_meV_per_atom": 0, "magnetic_order": "none"}, "notes_on_the_results": {"notes": ["Relaxing moves the nearest atoms: 6 S by 0.29 Å outwards on average.", "It has no moment in this cell, where both spins share an odd number of electrons equally, though a lone vacancy would have at least one unpaired. The crystal's gap in r²SCAN is 1.63 eV, and the vacancy leaves 3.0 holes in the valence band or near it. Electrons or holes crowd the band of so small a cell, and an estimate of that, 0.12 eV, has been taken off the energy. Even so, the vacancy's energy can lie 0.5 eV from a lone one's.", "A learned potential (PET-OMat) gave DFT its first guess, and found no other low minimum by pushing the atoms around this vacancy. From the undistorted crystal, DFT reached the same energy. Six further starting structures for DFT had a new bond between two of the vacancy's anions, or one anion moved into the empty site. Those gave no clearly lower form. Also relaxed: the same site from a starting structure with bonded anions, 0.60 eV higher (its largest move is Ag's 2.27 Å and its shortest new contact is S–S at 2.13 Å); the same site from a starting structure with bonded anions, 0.64 eV higher (its largest move is S's 1.48 Å and its shortest new contact is S–S at 2.12 Å); the same site from a starting structure with bonded anions, 0.70 eV higher (its largest move is S's 0.83 Å and its shortest new contact is S–S at 2.12 Å); the same site from a starting structure with bonded anions, 1.39 eV higher. A hybrid might put the form with bonded anions lowest, since a functional without exact exchange favours holes that are spread out. HSE with 34.5% exact exchange and spin–orbit coupling puts the Te–Te pair of CdTe's Cd vacancy 0.52 eV under the tetrahedral form (Kavanagh et al., arXiv:2103.00984)."]}, "run_times": {"this_property": ["The learned potential PET-OMat, relaxations of a supercell with a vacancy (69 atoms, 1 defect position): 67 s on 16 vCPUs (AMD EPYC).", "r²SCAN relaxation in a fixed cell, 9 runs (5 k-points): from 27 s (70 atoms, 6 steps) to 2.0 min (69 atoms, 16 steps) on 16 vCPUs, summing to 8.8 min.", "r²SCAN single point, 18 runs (69 atoms): from 18 s (5 k-points) to 63 s (5 k-points, spin-polarised) on 16 vCPUs (AMD EPYC), summing to 14 min.", "r²SCAN single point, 2 runs (14 atoms): 9 s (25 k-points) and 14 s (60 k-points) on 4 vCPUs (AMD EPYC).", "Together these used 6.3 vCPU-hours.", "Its runs, timed or not, include those on the perfect crystal, but not any shared ones behind its element's energy."]}}